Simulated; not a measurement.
{"formula": "Sr2Cu2Ga", "space_group": "C2/c", "property": "plasma frequency and Fermi velocity", "method": {"name": "r²SCAN", "program": "The DFT code and BoltzTraP2 26.3.1", "known_error": "In our tests on 28 metals, its plasma frequencies missed the measured ones by 13% in the median and were mostly too high, most of all in the magnets Fe and FeSn, at 1.7 and 2.6 times the measured."}, "notes": ["BoltzTraP2 interpolated the bands from 4942 irreducible k-points. The sums over the Fermi surface are at 300 K, without spin–orbit coupling. The plasma frequency is Drude's, unscreened. All electrons are taken to have one mean free path λ, which isn't calculated. Correlations that make electrons heavier are left out."], "caution": "The crystal's structure or ground state is in some doubt; see the notes after the results.", "values": {"plasma_frequency_eV": 2.87, "rms_fermi_velocity_1e5_m_per_s": 3.68, "resistivity_times_mean_free_path_1e-16_ohm_m2": 24.2, "lowest_plasma_frequency_eV": 2.27, "highest_plasma_frequency_eV": 3.7, "resistivity_times_mean_free_path_along_best_axis_1e-16_ohm_m2": 15.4, "resistivity_times_mean_free_path_along_worst_axis_1e-16_ohm_m2": 36.3}, "structure": {"cell": {"a": 10.147, "b": 5.981, "c": 8.128, "beta": 101.95}, "sites": [["Sr", "8f", 0.1564, 0.1133, 0.1575], ["Cu", "8f", 0.1074, 0.3919, 0.5001], ["Ga", "4e", 0, 0.6284, 0.25]], "relaxed_in": "r²SCAN", "starting_structure": "a calculated one from the Alexandria database"}, "ground_state": {"method": "r²SCAN", "program": "dft", "energy_above_hull_meV_per_atom": 54, "magnetic_order": "none"}, "notes_on_the_results": {"notes": ["The plasma frequency is 3.70 eV at 15° from [10−1], 2.42 at 2° from [101] and 2.27 along b, with a root mean square of 2.87. On their own k-mesh, these sums have 0.56 states per eV and atom at the Fermi level.", "The resistivity times λ is 15.4 × 10⁻¹⁶ Ω m² at 16° from [10−1], 31.8 at 3° from [101] and 36.3 along b, with a harmonic mean of 24.2.", "The remaining notes are on the crystal's structure and ground state.", "Another structure of this formula, one built by analogy with a form of Ca₂Cu₂Ga, in space group Immm, lies 9 meV per atom below the crystal."]}, "run_times": {"this_property": ["r²SCAN single point with band energies, 13 runs (10 atoms, 192 k-points): from 12 s (bands at 234 k-points) to 87 s (bands at 891 k-points) on 16 vCPUs, summing to 7.0 min.", "BoltzTraP2, band interpolation and Boltzmann transport, 4 runs (10 atoms, 5 bands): from 7 s (88 irreducible k-points) to 32 s (1,783 irreducible k-points) on 4 vCPUs (AMD EPYC), summing to 55 s.", "BoltzTraP2, band interpolation and Boltzmann transport (10 atoms, 5 bands, 4,942 irreducible k-points): 62 s on 32 vCPUs (Intel Xeon).", "Together these used 2.5 vCPU-hours."]}}